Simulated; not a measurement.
{"formula": "C3H6CdO6", "space_group": "C2/c", "property": "effective masses", "method": {"name": "r²SCAN+rVV10 without spin–orbit coupling or phonons, as the bare bands' conductivity masses, averaged over each edge's carriers at 300 K", "program": "The DFT code and BoltzTraP2 26.3.1", "known_error": "We have no test on bands as narrow as its holes', whose masses depend strongly on the functional, and whose real carriers often hop as small polarons, while in our tests the electrons' masses of 12 semiconductors were 8% off HSE06's."}, "notes": ["A carrier's mass is the harmonic mean over directions.", "The distance to the next band is the least at one k-point, among the states within 0.1 eV of the edge.", "Values are capped at 50 mₑ. A heavier mass is only rough, and the interpolation's noise can make it far too light.", "The remaining notes are on the crystal's structure and ground state.", "The gap in r²SCAN+rVV10 is typically 20 to 30% too narrow, by our tests."], "structure": {"cell": {"a": 14.846, "b": 7.12, "c": 12.849, "beta": 114.71}, "sites": [["Cd", "4c", 0.25, 0.25, 0], ["Cd", "4e", 0, 0.1112, 0.25], ["H", "8f", 0.0468, 0.1983, 0.9667], ["H", "8f", 0.1031, 0.2537, 0.0973], ["H", "8f", 0.1149, 0.0929, 0.4926], ["H", "8f", 0.1374, 0.4033, 0.6288], ["H", "8f", 0.1354, 0.2844, 0.4435], ["H", "8f", 0.2499, 0.3505, 0.7497], ["C", "8f", 0.1248, 0.1908, 0.7399], ["C", "8f", 0.1529, 0.4672, 0.2863], ["C", "8f", 0.17, 0.3699, 0.7196], ["O", "8f", 0.0445, 0.1335, 0.6627], ["O", "8f", 0.0836, 0.2, 0.4444], ["O", "8f", 0.1067, 0.3274, 0.2285], ["O", "8f", 0.1119, 0.1966, 0.0325], ["O", "8f", 0.1673, 0.1025, 0.8332], ["O", "8f", 0.1852, 0.4781, 0.394]], "relaxed_in": "r²SCAN+rVV10", "starting_structure": "a measured one from the Crystallography Open Database"}, "values": {"electron_mass_mₑ": 2.3, "electron_masses_by_direction_mₑ": {"along b": 1.5, "at 9° from the normal to the bc plane": 2.6, "at 9° from c": 3.5}, "electron_mass_within_layers_mₑ": 2.0, "electron_density_of_states_mass_mₑ": 2.2, "effective_density_of_conduction_states_at_300_K_per_cm3": 8.3e+19, "conduction_bottom_at": "Γ", "distance_to_the_next_conduction_band_eV": 0.0, "hole_mass_mₑ": 3.3, "hole_masses_by_direction_mₑ": {"along b": 1.1, "at 6° from the normal to the bc plane": 35, "at 6° from c": "over 50"}, "hole_mass_within_layers_mₑ": 2.2, "hole_density_of_states_mass_mₑ": 9.0, "effective_density_of_valence_states_at_300_K_per_cm3": 6.8e+20, "valence_top_at": "Γ", "distance_to_the_next_valence_band_eV": 0.0}, "ground_state": {"method": "r²SCAN+rVV10", "program": "dft", "energy_above_hull_meV_per_atom": 75, "magnetic_order": "none"}, "notes_on_the_results": {"notes": ["Holes, whose edge lies at Γ: 1.15 mₑ along b, 34.9 at 6° from the normal to the bc plane and 56 at 6° from c, with a harmonic mean of 3.28. Within the layers the mass runs from 1.15 mₑ along b to 36.5 along [101], with a harmonic mean of 2.23. Their density-of-states mass, with all bands and valleys, is 8.99 mₑ. At the edge's own wavevector, the next band lies 0.07 eV lower. Among the states within 0.1 eV of the edge, that vertical distance falls to zero."]}, "run_times": {"this_property": ["r²SCAN+rVV10 single point with band energies, 6 runs (64 atoms, 25 k-points): from 10 s (bands at 1 k-point) to 1.9 min (bands at 320 k-points) on 16 vCPUs, summing to 6.4 min.", "BoltzTraP2, band interpolation and Boltzmann transport (64 atoms, 10 bands, 322 irreducible k-points): 4 s on 4 vCPUs (Intel Xeon).", "Together these used 1.7 vCPU-hours."]}}